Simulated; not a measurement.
{"material": "FeAl on GaSb(001)", "family": "semiconductors under one contact", "design": {"semiconductor": "GaSb", "face": "(001)", "contact": "FeAl"}, "method": "Our DFT code. The contact is strained by up to 7% to fit the semiconductor's face, in up to eight orientations. For each, the learned potential PET-MAD searches where the two crystals end and how their outer atoms lie. Cells are ranked by its interface energy plus its energy for straining 1 nm of the contact. The lowest four, of those within 0.4 J/m² of the lowest, are relaxed in r²SCAN with PAW at 480 eV. Each alternates semiconductor and contact, with no vacuum and two interfaces, which are searched separately. Unless the face is polar, its barrier is the mean of the two. The electrostatic potential in the semiconductor's middle places the bulk's HSE06 band edges against r²SCAN's Fermi level, and the result is the mean over the cells. A cell's k-mesh is shifted to leave out the zone's centre and its other high-symmetry points, so that r²SCAN's narrow gap holds the Fermi level back less. VASP supplied the edges' small steps from the k-mesh to the true extrema, and the valence edge's rise by spin–orbit coupling.", "check_against_measurements": {"summary": "The calculated electron barriers were compared with 84 published values, for cleanly laid metals and a few silicides on 16 semiconductors, and their difference between two semiconductors under one contact was 0.42 eV off (root mean square), or 0.38 eV without two partly finished cases. Diamond, SiC, GaN and ZnO were then set aside, as their barriers had been 0.6 to 1.2 eV off in separate checks of changing the contact, and on the other eleven it was 0.30 eV off, against 0.58 eV for predicting none, with barriers that were 0.16 eV too low on average, and nearly 0.4 eV on ZnS, ZnTe and CdTe. The difference between two contacts on one III–V crystal was worse than predicting none, and so was that between two nitrides or other such compounds on Si or Ge. On Ge, counting a later comparison, six of the seven contacts that were calculated under 0.35 eV measure 0.49 to 0.60. The ordered alloys, InAs, GaSb, AlSb, AlP, BP, BAs, BeTe, CdSe, the polar faces of CdS, compound contacts on any of these but Si and Ge, hole barriers, interface energies and the effect of changing the face are unchecked.", "properties": {"electron barrier": {"bar": "missed, with an error in a change of 0.42 eV, against a bar of 0.40 and 1.50 for predicting no change, once two partly finished cases are counted", "least_change_taken_as_resolved": "0.45 eV"}}, "failed": {"a barrier's change between two contacts on one III–V crystal": "an error in a change of 0.22 eV, against a bar of 0.40 and 0.17 for predicting no change", "a barrier's change between two nitrides or other such compounds on Si or Ge": "an error in a change of 0.36 eV, against a bar of 0.40 and 0.26 for predicting no change"}}, "no_result": "3 of its 4 cells gave no result, as their electrons didn't reach self-consistency, their distances or energies were impossible, or their runs were lost.", "run_times": ["structure search with the learned potential PET-MAD, 5 runs (68 to 149 atoms): 474 to 907 s each on 16 vCPUs (AMD EPYC).", "r²SCAN relaxation in our DFT code, with no result, 3 runs: 10,128 to 14,586 s each on 16 vCPUs (Intel Xeon).", "r²SCAN relaxation in our DFT code (71 atoms): 4,248 s on 16 vCPUs (Intel Xeon).", "r²SCAN single point in our DFT code (71 atoms): 163 s on 16 vCPUs (AMD EPYC)."]}